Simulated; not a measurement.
{"formula": "AgZn2AlTe4", "space_group": "I-42m", "property": "Seebeck coefficient against doping and temperature", "of": {"carriers": "electrons"}, "method": {"name": "Boltzmann equation at a constant relaxation time, on HSE06's bands with spin–orbit coupling, as our own script fitted them to its levels and r²SCAN's", "program": "The DFT code and BoltzTraP2 26.3.1"}, "notes": ["BoltzTraP2 interpolated the bands from 116 k-points that symmetry leaves distinct, and misses further points near the edges by about 1 meV.", "Each mass is that of one parabolic band with as many electrons and the same conductivity or Seebeck coefficient.", "The values without an axis are for grains of all orientations side by side.", "While one sign of carrier conducts, the coefficient depends on how the relaxation time changes with energy, and not on its length. The second set of values has scattering in proportion to the density of states, which in doped crystals missed measurements by more, nearly always falling short, and sometimes had the wrong sign.", "Doping only moves the Fermi level in the static crystal's bands, which is crude at 10²¹ per cm³. Phonon drag and polarons are left out, and whether the crystal can be so doped or so heated isn't calculated.", "The remaining notes are on the crystal's structure and ground state.", "r²SCAN+rVV10 puts Cu's and Ag's filled d levels too high, so such a compound's gap is typically 0.6 to 1.1 eV too narrow, and can close.", "With spin–orbit coupling a gap in r²SCAN+rVV10 is usually too narrow, so it needn't be nearer the real one than the gap without."], "caution": "Some of these results are doubtful; see the notes after them.", "structure": {"cell": {"a": 6.202, "c": 12.129}, "sites": [["Ag", "2a", 0, 0, 0], ["Zn", "4d", 0, 0.5, 0.25], ["Al", "2b", 0, 0, 0.5], ["Te", "8i", 0.2406, 0.2406, 0.3719]], "relaxed_in": "r²SCAN+rVV10", "starting_structure": "a calculated one, made by putting other elements into a structure from the Materials Project or the Crystallography Open Database and relaxing it with the learned potential PET-OMat"}, "values": {"net_doping_per_cm3": [1e+18, 1e+19, 1e+20, 1e+21], "seebeck_coefficient_microvolt_per_K": {"300 K": [-239, -86, -50, null], "600 K": [-335, -160, -94, null], "900 K": [-415, -234, -137, null]}, "seebeck_coefficient_with_scattering_by_density_of_states_microvolt_per_K": {"300 K": [-188, -50, 24, null], "600 K": [-272, -97, 19, null], "900 K": [-326, -139, -2, null]}, "seebeck_coefficient_by_axis_microvolt_per_K": {"a": {"300 K": [-240, -87, -52, null], "600 K": [-336, -161, -96, null], "900 K": [-417, -237, -141, null]}, "c": {"300 K": [-238, -85, -48, null], "600 K": [-333, -157, -88, null], "900 K": [-409, -228, -127, null]}}, "conductivity_over_relaxation_time_1e18_per_ohm_m_s": {"300 K": [0.2, 1.8, 12, null], "600 K": [0.18, 1.6, 11, null], "900 K": [0.15, 1.5, 11, null]}, "conductivity_over_relaxation_time_by_axis_1e18_per_ohm_m_s": {"a": {"300 K": [0.2, 1.8, 12, null], "600 K": [0.18, 1.7, 12, null], "900 K": [0.16, 1.5, 11, null]}, "c": {"300 K": [0.2, 1.8, 11, null], "600 K": [0.18, 1.6, 11, null], "900 K": [0.15, 1.4, 10, null]}}, "fermi_level_above_the_conduction_band_bottom_eV": {"300 K": [0.0, 0.11, 0.38, null], "600 K": [-0.07, 0.09, 0.35, null], "900 K": [-0.16, 0.04, 0.31, null]}, "conductivity_mass_in_electron_masses": {"300 K": [0.14, 0.16, 0.24, null], "600 K": [0.16, 0.17, 0.25, null], "900 K": [0.18, 0.19, 0.26, null]}, "seebeck_mass_in_electron_masses": {"300 K": [0.13, 0.14, 0.37, null], "600 K": [0.14, 0.16, 0.36, null], "900 K": [0.18, 0.2, 0.39, null]}, "highest_power_factor_over_relaxation_time_1e10_W_per_m_K2_s": {"300 K": 4.0, "600 K": 15, "900 K": 31}, "doping_at_that_power_factor_per_cm3": {"300 K": 2e+20, "600 K": 3e+20, "900 K": 3e+20}, "seebeck_coefficient_at_that_power_factor_microvolt_per_K": {"300 K": -41, "600 K": -75, "900 K": -105}, "with_a_coefficient_of_at_least_100_microvolt_per_K": {"highest_power_factor_over_relaxation_time_1e10_W_per_m_K2_s": {"300 K": 1.4, "600 K": 5.9}, "doping_at_that_power_factor_per_cm3": {"300 K": 4e+18, "600 K": 4e+19}, "seebeck_coefficient_at_that_power_factor_microvolt_per_K": {"300 K": -131, "600 K": -100}}, "gap_of_these_bands_eV": 1.85}, "ground_state": {"method": "r²SCAN+rVV10", "program": "dft", "energy_above_hull_meV_per_atom": 5, "magnetic_order": "none"}, "notes_on_the_results": {"notes": ["The bands are r²SCAN's, corrected by a fit to HSE06's own levels at 37 k-points. Near the edges the fit misses a point that is left out of it by about 3 meV, on average.", "The bands have a gap of 1.85 eV, against a gap of 1.43 eV in r²SCAN with spin–orbit coupling.", "Within 0.3 eV of their bottom, the conduction bands have minima at Γ (one valley).", "A null Seebeck coefficient at one doping is where the Fermi level would lie over 0.5 eV beyond the gap, which wasn't calculated.", "The highest power factor is sought among the dopings of 10¹⁷ to 10²¹ per cm³ that give the coefficient the carriers' own sign, and leave the Fermi level within 0.5 eV of the gap. At 600 and 900 K it is still rising at one of those limits. At 300 and 600 K its coefficient is under 100 μV/K in size, so the carriers' own conduction of heat would leave a poor thermoelectric."], "on_the_method": {"known_error": "In our only tests with gaps over 1 eV in r²SCAN, on three oxides and TiCoSb, whose gaps reach 2.2 eV, it fell short of all 14 measured coefficients, typically by a third."}}, "run_times": {"this_property": ["r²SCAN single point, 2 runs (8 atoms): 8 s (36 k-points) and 14 s (200 k-points) on 4 vCPUs (Intel Xeon 6975P-C).", "r²SCAN single point with band energies, 2 runs (8 atoms, 36 k-points): 8 s (bands at 13 k-points) and 22 s (bands at 49 k-points) on 4 vCPUs.", "r²SCAN+SOC single point with band energies, 4 runs (8 atoms, 36 k-points): from 13 s (bands at 15 k-points) to 40 s (bands at 76 k-points) on 16 vCPUs (AMD EPYC), summing to 94 s.", "r²SCAN+SOC single point with band energies, 2 runs (8 atoms, 36 k-points): 21 s (bands at 2 k-points) and 23 s (bands at 5 k-points) on 4 vCPUs (AMD EPYC).", "Gaussian-process model of a hybrid's correction to the bands, 3 runs: 1 to 2 s each on 4 vCPUs (AMD EPYC), summing to 4 s.", "HSE06+SOC single point with band energies, 2 runs (8 atoms, 16 k-points, light settings): 3.1 min (bands at 14 k-points) and 3.8 min (bands at 18 k-points) on 16 vCPUs (AMD EPYC).", "BoltzTraP2, band interpolation and Boltzmann transport (8 atoms, 14 bands, 116 irreducible k-points): 10 s on 4 vCPUs (Intel Xeon).", "BoltzTraP2, band interpolation and search for valleys (8 atoms, 14 bands, 116 irreducible k-points): 8 s on 4 vCPUs (Intel Xeon).", "Together these used 2.4 vCPU-hours."]}}